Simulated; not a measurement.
{"material": "amorphous Zn₈₀Hf₂₀ oxide", "nominal_atomic_percent": {"Hf": 9.09, "O": 54.55, "Zn": 36.36}, "how_its_cells_were_made": "The learned potential PET-MAD-S 1.6 cooled 6 melts of about 99 atoms (starting temperature 3500 to 4100 K) at 78 to 91 K/ps, with its pressure corrected to DFT's, to 45% of their starting temperature, and then to 300 K in a few ps. VASP, in r²SCAN+rVV10 without spin, then relaxed each glass's atoms and volume at 0 K. Springs kept the hot anions from pairing. So fast a quench leaves more disorder than a real glass has, and the composition may really crystallise or unmix.", "cell": "Number 5 of 6. One cell's values scatter about the glass's.", "atoms_in_the_cell": {"Hf": 9, "O": 54, "Zn": 36}, "structure": {"method": "A learned potential's quench, last relaxed in r²SCAN+rVV10 by our DFT code.", "cubic_cell_side_angstrom": 10.758, "positions_angstrom": {"Hf": [[0.6, 5.81, 4.53], [1.91, 4.77, 9.73], [2.99, 6.5, 2.33], [10.65, 3.78, 7.11], [8.82, 4.63, 9.97], [8.4, 1.67, 5.28], [7.02, 1.19, 8.43], [3.16, 7.55, 8.44], [1.54, 0.35, 8.25]], "O": [[9.99, 1.11, 4.15], [7.2, 0.12, 4.45], [3.37, 0.89, 0.47], [2.94, 9.55, 8.45], [3.2, 8.09, 0.99], [9.48, 6.26, 0.29], [8.27, 2.88, 8.88], [7.46, 2.84, 3.83], [4.35, 9.9, 5.28], [9.25, 6.05, 5.13], [3.66, 5.65, 9.23], [8.88, 3.47, 6.11], [4.28, 7.53, 3.63], [8.19, 3.75, 1.02], [7.7, 6.76, 2.55], [4.98, 7.8, 9.33], [6.04, 10.23, 7.65], [6.11, 5.08, 4.6], [0.44, 10.02, 7.12], [5.58, 2.67, 8.77], [0.9, 3.95, 5.41], [6.6, 2.15, 6.43], [1.71, 2.36, 2.12], [1.31, 7.12, 9.32], [2.82, 3.02, 9.72], [0.86, 7.09, 6.06], [10.34, 4.83, 3.04], [5.54, 2.63, 1.33], [9.28, 8.09, 7.42], [10.15, 8.77, 1.05], [1.28, 7.25, 3.18], [3.03, 1.26, 7.32], [4.84, 10.47, 2.43], [6.57, 5.57, 7.33], [9.71, 8.96, 4.11], [3.96, 7.15, 6.69], [4.09, 3.88, 6.24], [8.23, 0.41, 1.64], [4.86, 5.8, 1.53], [1.84, 10.19, 2.87], [1.72, 5.59, 0.88], [6.92, 5.4, 10.18], [6.12, 0.41, 10.15], [10.74, 3.7, 10.18], [0.6, 0.54, 10.14], [0.31, 2.0, 7.77], [8.74, 0.23, 9.43], [6.99, 7.95, 5.54], [4.12, 2.12, 4.09], [8.43, 0.4, 6.88], [6.71, 8.64, 0.47], [9.43, 5.3, 8.1], [1.32, 4.92, 7.88], [2.45, 4.98, 3.58]], "Zn": [[5.59, 3.15, 4.92], [8.36, 7.55, 4.19], [4.17, 10.5, 7.11], [5.11, 7.5, 0.53], [5.06, 8.08, 5.4], [3.86, 2.93, 7.88], [8.08, 4.59, 4.59], [2.79, 3.49, 4.88], [3.19, 9.94, 1.1], [6.38, 10.45, 1.25], [7.2, 9.76, 6.11], [0.88, 1.09, 3.26], [9.98, 1.92, 9.44], [1.05, 4.13, 2.1], [5.88, 6.31, 3.15], [6.05, 9.36, 9.42], [5.57, 5.87, 8.96], [7.15, 3.78, 7.41], [8.86, 5.26, 2.02], [10.6, 8.71, 5.85], [3.91, 1.8, 2.2], [3.45, 9.38, 3.63], [9.44, 9.9, 8.02], [6.03, 4.37, 0.77], [1.73, 1.89, 0.22], [0.4, 8.89, 2.75], [8.33, 7.74, 0.89], [5.31, 0.5, 4.22], [7.47, 2.24, 1.97], [0.44, 7.22, 0.28], [8.11, 6.66, 6.85], [8.79, 10.45, 3.31], [4.78, 1.91, 10.36], [9.6, 10.47, 0.31], [4.95, 5.58, 6.15], [0.04, 6.78, 7.85]]}}, "density": {"method": "The volume that VASP's r²SCAN+rVV10 gave after the learned potential's quench.", "known_error": "It was 4% from the measured density (root mean square) in 45 oxide glasses and dense films.", "g_per_cm3": 6.43}, "thermal_conductivity": {"method": "Calculated by the harmonic theory of Allen and Feldman, in r²SCAN+rVV10 without spin, by our plane-wave PAW DFT code. That relaxed the cell's atoms again at its volume, to 0.003 eV/Å, and found its force constants by perturbation theory, at 500 eV and Γ. They were interpolated to 4×4×4 wavevectors, with the long-ranged forces of the Born charges. A mode's diffusivity sums its couplings to the others by the heat flux, and we gave that sum's delta function a Gaussian's standard deviation of 0.93 meV, which is four spacings of the lower half of the modes. The modes have Bose–Einstein statistics, and the structure is frozen at every temperature. Anharmonicity, the long free paths of sound waves, any electrons' heat and a film's interfaces are left out.", "known_error": "It usually reads low, and it failed its check on films. For about 55 bulk oxide glasses at room temperature, it gave a median 0.8 of the measured value, and 0.65 to 1.1 for eight in ten. About a quarter of those were measured as diffusivities, which we multiplied by our own heat capacities. For 19 oxide and nitride films the median was 0.8 too, but that range was 0.5 to 1.6, and it predicted the changes between one laboratory's films no better than assuming none. In–Zn and In–Ga–Zn oxides read 0.45 to 0.75, and no oxide of Hf or Zr could be checked. Other temperatures are nearly unchecked, and the cold values can be much lower still, as Si₃N₄'s was at 100 K.", "at_300_k_w_per_m_k": 0.736, "along_x_y_and_z_at_300_k_w_per_m_k": [0.712, 0.785, 0.712], "by_temperature_w_per_m_k": {"100 K": 0.421, "150 K": 0.548, "200 K": 0.635, "250 K": 0.695, "300 K": 0.736, "400 K": 0.786, "500 K": 0.813, "600 K": 0.828}}, "dielectric_response": {"method": "Perturbation theory in r²SCAN+rVV10 by our DFT code, on a shifted 2×2×2 mesh, with the ions' part from the harmonic modes at Γ. One soft mode can dominate that part in a cell.", "known_error": "These weren't themselves checked against measurements. In 356 oxide cells both constants were a median 2% above those of a method in VASP, whose static constant erred by about 25% against measured oxides. That one was 1.6 to 1.8 times too high for five of nine films with much La or Zr, and only 0.4 to 0.6 of the four highest measured constants, those of Nb₂O₅, SrTa₂O₆, LaLuO₃ and a bismuth borate.", "electronic_dielectric_constant": 4.08, "static_dielectric_constant": 14.4, "mean_born_charges_e": {"Hf": 4.87, "O": -2.21, "Zn": 2.09}}, "run_times": ["r²SCAN+rVV10 relaxation, perturbation theory with a field and Allen–Feldman sums in our DFT code (99 atoms): 633 s on 16 vCPUs (AMD EPYC)."]}